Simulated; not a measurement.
{"formula": "ZnRh2Se4", "space_group": "Fd-3m", "property": "Bader charges", "method": {"name": "r²SCAN, with Bader's analysis of the density", "program": "our DFT code", "known_error": "In our tests on over 100 crystals, our DFT code's and VASP's mean charges of an element differed by 0.01 e in the median, and by about 0.3 e at most, in perchlorates, where our DFT code's match a calculation with all the electrons."}, "notes": ["A Bader charge is not an oxidation state: in a salt it's usually smaller, and in an alloy it also counts how the atoms share the space.", "Our own script averages the atoms' charges, and gives any maximum of the density on a bond between two like atoms of a non-metal or metalloid to those atoms."], "structure": {"origin_choice": 2, "cell": {"a": 10.454}, "sites": [["Zn", "8a", 0.125, 0.125, 0.125], ["Rh", "16d", 0.5, 0.5, 0.5], ["Se", "32e", 0.2623, 0.2623, 0.2623]], "relaxed_in": "r²SCAN", "starting_structure": "a calculated one, made by putting other elements into a structure from the Materials Project or the Crystallography Open Database and relaxing it with the learned potential PET-OMat"}, "values": {"mean_charges_e": {"Zn": 0.79, "Rh": 0.4, "Se": -0.4}, "mean_basin_volumes_Å3": {"Zn": 15.9, "Rh": 15.3, "Se": 24.1}}, "ground_state": {"method": "r²SCAN", "program": "our DFT code", "energy_above_hull_meV_per_atom": 5, "magnetic_order": "none"}, "notes_on_the_results": {"notes": ["The remaining notes are on the crystal's structure and ground state.", "At its size, the gap in r²SCAN is typically 20 to 40% too narrow, by our tests, and can be under half the real one."]}, "run_times": {"this_property": ["Our DFT code, r²SCAN single point with Bader charges (14 atoms, 5×5×5 k-mesh): 21 s on 4 vCPUs (AMD EPYC)."]}}